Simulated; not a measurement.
{"formula": "La5Pb3P", "space_group": "P6_3/mcm", "property": "Seebeck coefficient against doping and temperature", "of": {"carriers": "holes"}, "method": {"name": "Boltzmann equation at a constant relaxation time, on r²SCAN's bands with spin–orbit coupling", "program": "The DFT code and BoltzTraP2 26.3.1", "known_error": "In our tests on six undoped semimetals at 300 K, it had the wrong sign in four, and missed the measured coefficients by 9 to 177 μV/K. In later tests with the DFT code on ScAs and WSi₂, whose bands overlap by over 1 eV, it had the right signs, and missed their small coefficients by up to 7 μV/K. In our tests on 18 doped crystals with gaps under 1 eV in r²SCAN, it missed 76 measured coefficients by 24 μV/K in the median, and nine in ten by under 100. Our checks add no k-points between the lines that a note describes, so a value can occasionally be off by several times what they show, above all where many bands cross near an edge, as in a supercell."}, "notes": ["Each mass is that of one parabolic band with as many holes and the same conductivity or Seebeck coefficient. Those are of the holes alone, and count the undoped crystal's own among them.", "The values without an axis are for grains of all orientations side by side.", "While one sign of carrier conducts, the coefficient depends on how the relaxation time changes with energy, and not on its length. The second set of values has scattering in proportion to the density of states, which in doped crystals missed measurements by more, nearly always falling short, and sometimes had the wrong sign.", "Doping only moves the Fermi level in the static crystal's bands, which is crude at 10²¹ per cm³. Phonon drag and polarons are left out, and whether the crystal can be so doped or so heated isn't calculated."], "caution": "Some of these results are doubtful; see the notes after them.", "values": {"net_doping_per_cm3": [1e+18, 1e+19, 1e+20, 1e+21], "seebeck_coefficient_microvolt_per_K": {"300 K": [-47, -37, 56, 30], "600 K": [-32, -30, -10, 54], "900 K": [-38, -37, -29, 29]}, "seebeck_coefficient_with_scattering_by_density_of_states_microvolt_per_K": {"300 K": [-7, -3, 31, 1], "600 K": [4, 4, 12, 8], "900 K": [-7, -7, -5, -2]}, "seebeck_coefficient_by_axis_microvolt_per_K": {"a": {"300 K": [-114, -108, -33, 54], "600 K": [-86, -85, -70, 57], "900 K": [-70, -69, -63, 15]}, "c": {"300 K": [56, 68, 134, 20], "600 K": [26, 29, 48, 52], "900 K": [-4, -3, 5, 40]}}, "conductivity_over_relaxation_time_1e18_per_ohm_m_s": {"300 K": [3.9, 3.9, 4.2, 16], "600 K": [8.7, 8.7, 8.6, 13], "900 K": [12, 12, 12, 13]}, "conductivity_over_relaxation_time_by_axis_1e18_per_ohm_m_s": {"a": {"300 K": [3.6, 3.4, 2.9, 7.4], "600 K": [6.8, 6.8, 6.3, 7.0], "900 K": [9.5, 9.5, 9.2, 8.4]}, "c": {"300 K": [4.6, 4.7, 6.6, 33], "600 K": [13, 13, 13, 25], "900 K": [18, 18, 18, 22]}}, "undoped_seebeck_coefficient_microvolt_per_K": {"300 K": -48, "600 K": -32, "900 K": -38}, "undoped_seebeck_coefficient_with_scattering_by_density_of_states_microvolt_per_K": {"300 K": -7, "600 K": 3, "900 K": -7}, "undoped_seebeck_coefficient_by_axis_microvolt_per_K": {"a": {"300 K": -114, "600 K": -86, "900 K": -70}, "c": {"300 K": 55, "600 K": 26, "900 K": -4}}, "undoped_conductivity_over_relaxation_time_1e18_per_ohm_m_s": {"300 K": 3.9, "600 K": 8.7, "900 K": 12}, "undoped_conductivity_over_relaxation_time_by_axis_1e18_per_ohm_m_s": {"a": {"300 K": 3.6, "600 K": 6.8, "900 K": 9.5}, "c": {"300 K": 4.6, "600 K": 13, "900 K": 18}}, "undoped_carriers_of_each_sign_per_cm3": {"300 K": 6e+19, "600 K": 2.2e+20, "900 K": 4.5e+20}, "fermi_level_below_the_valence_band_top_eV": {"300 K": [0.0, 0.01, 0.03, 0.16], "600 K": [0.01, 0.01, 0.02, 0.13], "900 K": [0.01, 0.01, 0.02, 0.1]}, "conductivity_mass_in_electron_masses": {"300 K": [1.1, 1.1, 1.1, 1.8], "600 K": [1.6, 1.6, 1.6, 2.3], "900 K": [2.5, 2.5, 2.5, 3.1]}, "seebeck_mass_in_electron_masses": {"300 K": [2.0, 2.0, 2.0, 1.0], "600 K": [1.7, 1.7, 1.6, 1.3], "900 K": [1.6, 1.6, 1.6, 1.5]}, "highest_power_factor_over_relaxation_time_1e10_W_per_m_K2_s": {"300 K": 5.9, "600 K": 3.9, "900 K": 1.1}, "doping_at_that_power_factor_per_cm3": {"300 K": 3e+20, "600 K": 9e+20, "900 K": 1e+21}, "seebeck_coefficient_at_that_power_factor_microvolt_per_K": {"300 K": 87, "600 K": 56, "900 K": 29}, "gap_of_these_bands_eV": 0.0}, "structure": {"cell": {"a": 9.646, "c": 7.359}, "sites": [["La", "4d", "1/3", "2/3", 0], ["La", "6g", 0.2368, 0, 0.25], ["Pb", "6g", 0.5979, 0, 0.25], ["P", "2b", 0, 0, 0]], "relaxed_in": "r²SCAN", "starting_structure": "a calculated one from the Materials Project"}, "ground_state": {"method": "r²SCAN", "program": "dft", "energy_above_hull_meV_per_atom": 0, "magnetic_order": "none"}, "notes_on_the_results": {"notes": ["The undoped crystal's own electrons and holes change the coefficient by 10 μV/K or more up to 10²⁰ per cm³ at 300 K, up to 10²¹ at 600 K and up to 10²¹ at 900 K, and the second set's often at heavier doping and lower temperature too. Those values, of which some even have their sign reversed, hang on the gap, and on giving electrons and holes the same relaxation time. r²SCAN can close a real gap.", "The bands have next to no gap or overlap, against an overlap of 0.07 eV without spin–orbit coupling. A narrow gap or an overlap can change much with the method, and these results with it. r²SCAN puts empty f bands too low and filled ones too high, so these results would be unreliable if the narrow f bands of La lay near a band edge, which this calculation doesn't tell.", "Within 0.3 eV of their top, the valence bands have maxima at Γ (one valley), at a point near k = (0.27, 0, 0) (6 valleys, 0.01 eV lower), at K (2 valleys, 0.14 eV lower) and at Γ (one valley, 0.29 eV lower). Here k is in the reciprocal axes of the conventional cell. Valleys with a barrier of under 15 meV between them count as one. Where two bands cross, the interpolation can make the crossing look like a valley.", "The sums count the calculated bands' states within 1.2 eV of the band edges, with BoltzTraP2's limit on the Fermi function's argument (fd._FD_XMAX) set to 60. For the second set, our script finds the mean squared velocity at each energy in bins of 0.005 meV, on up to eight randomly shifted k-meshes.", "BoltzTraP2 interpolated the bands from 178 k-points that symmetry leaves distinct, and misses further points near the edges by about 1 meV. The crystal's lattice planes lie up to 8.4 Å apart, so each k-point near a band edge was put on a line of 16 across the zone, at right angles to those planes. As a check, the sums were repeated with lines of half as many, and on a coarser mesh of the interpolated bands, each time with other random shifts. That changes the given tables of Seebeck coefficients and conductivities by 2% or less, with a coefficient's size taken as at least 86 μV/K and at most 500.", "If the real crystal has a gap, even HSE06 may leave it too narrow or closed, since the structure was relaxed without one, which can move the bonds that set it.", "The undoped values hang on the gap, and the coefficient above all on the assumption that electrons and holes have the same relaxation time. At 600 K the two sets disagree even in its sign, so the bands alone don't settle it.", "The highest power factor is sought among the dopings of 10¹⁷ to 10²¹ per cm³ that give the coefficient the carriers' own sign, and leave the Fermi level within 0.5 eV of the gap. At 900 K it is still rising at one of those limits. At 300, 600 and 900 K its coefficient is under 100 μV/K in size, so the carriers' own conduction of heat would leave a poor thermoelectric.", "The remaining notes are on the crystal's structure and ground state.", "The ground state's bands, in r²SCAN, touch or overlap only slightly, and that functional can close a real gap.", "Spin–orbit coupling takes the ground state's density of states at the Fermi level from 0.16 to 0.19 per eV per atom."]}, "run_times": {"this_property": ["r²SCAN+SOC single point with band energies, 3 runs (18 atoms, 150 k-points): from 1.7 min (bands at 12 k-points) to 2.2 min (bands at 43 k-points) on 16 vCPUs (Intel Xeon), summing to 6.1 min.", "r²SCAN+SOC single point with band energies (18 atoms, 150 k-points, bands at 102 k-points): 4.3 min on 16 vCPUs (Intel Xeon).", "BoltzTraP2, band interpolation and Boltzmann transport, 3 runs (18 atoms, 20 bands): from 10 s (137 irreducible k-points) to 28 s (178 irreducible k-points) on 4 vCPUs (AMD EPYC), summing to 48 s.", "BoltzTraP2, band interpolation and search for valleys (18 atoms, 20 bands, 82 irreducible k-points): 2 s on 4 vCPUs (AMD EPYC).", "Together these used 2.8 vCPU-hours."]}}